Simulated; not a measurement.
{"formula": "YAsO4", "space_group": "I4_1/amd", "property": "point defect", "of": {"defect": "Gd on Y's site"}, "method": {"name": "HSE06 supercell at one k-point, with the atoms held where r²SCAN left them after a search in PBEsol, and corrected for its size, with the 4f electrons of Gd held in the core, as many as Gd³⁺ has", "program": "VASP 6.6.1, with our DFT code for the band gap and the permittivities, and pydefect 0.10.1 for the correction", "known_error": "This sort of defect wasn't checked systematically, but donors' levels deeper than 0.1 eV were 0.3 eV from measured ones on average, and anion vacancies' 0.5 eV; any level at which the 4f shell of Gd gains or loses an electron is missing, and so is any charge that needs one."}, "notes": ["Charges from +2 to −2 were calculated, in a supercell of 48 atoms whose images lie 9.5 Å apart. There, at one mean-value k-point, away from Γ, VASP relaxed 17 defect structures with PBEsol, and then, with r²SCAN, the best at each charge that the defect held. A relaxation stops, often at its first step in the second functional, once it is predicted to gain under 4 meV more in the first or 8 meV in the second, and that gain is counted. One that runs out of steps may have up to 50 meV left. The size correction (after Kumagai and Oba) uses a static permittivity of 8.9 to 10.2 by axis.", "An electron that might trap itself beside it wasn't sought.", "The remaining notes are on the crystal's structure and ground state.", "The gap in r²SCAN is typically 20 to 30% too narrow, by our tests."], "caution": "Some of these results are doubtful; see the notes after them.", "structure": {"origin_choice": 2, "cell": {"a": 7.067, "c": 6.297}, "sites": [["Y", "4a", 0, 0.75, 0.125], ["As", "4b", 0, 0.25, 0.375], ["O", "16h", 0, 0.0686, 0.2008]], "relaxed_in": "r²SCAN", "starting_structure": "a calculated one from the Materials Project"}, "values": {"stable_charges": null, "transition_levels": null}, "ground_state": {"method": "r²SCAN", "program": "our DFT code", "energy_above_hull_meV_per_atom": 0, "magnetic_order": "none"}, "notes_on_the_results": {"notes": ["VASP then ran HSE06 on four of the defect's structures and on the perfect cell, with the atoms held. Those are the states that were stable in r²SCAN or might become so, and the hybrid hasn't tested any other charge. The valence-band top is the perfect cell's highest level, moved by r²SCAN's step from its k-point to the true top, and the gap of 6.1 eV is HSE06's by our DFT code.", "Its levels in HSE06 aren't settled, since the study in r²SCAN, with self-interaction taken out, traps a hole on it, and the hybrid binds it less than that study does, and by under 0.6 eV if at all, on a structure from that study.", "Counting from the valence-band top, the study from r²SCAN's energies, in the same gap, has (+1/0) at 0.54 eV; (0/−2) at 5.32 eV. That study's energy at a charge of +1 isn't plain r²SCAN's, whose self-interaction tends to spread a carrier. The trapped hole's energy is taken from its orbital, as calculated in the same structure without that carrier. Not all of that study's levels are settled.", "These further numbers aren't settled. By HSE06's own states, at +1, 0, −1 and −2, (+1/0) lies 0.09 eV inside the valence band, and (0/−2) lies 0.69 eV below the conduction-band bottom."]}, "run_times": {"this_property": ["Our DFT code, r²SCAN single point (12 atoms, 4×4×4 k-mesh): 3 s on 4 vCPUs (Intel Xeon 6975P-C).", "Our DFT code, HSE06 single point with band energies (12 atoms, 32 k-points, bands at 2 k-points): 23 s on 16 vCPUs (AMD EPYC).", "Our DFT code, r²SCAN single point with band energies (12 atoms, 5×5×5 k-mesh, bands at 4 k-points): 7 s on 4 vCPUs (AMD EPYC).", "Our DFT code, r²SCAN DFPT Γ-point phonons, permittivity and Born charges with their ground state (12 atoms, 4×4×4 k-mesh, further k-points of its own for the field's response): 17 s on 16 vCPUs (AMD EPYC).", "pydefect, finite-size charge corrections, 24 runs: 2 to 3 s each on 4 vCPUs (AMD EPYC), summing to 63 s.", "Its runs, timed or not, include those on the perfect crystal, and the semilocal search for the defect's structures."]}}